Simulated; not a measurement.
{"formula": "Cm2SiI2", "space_group": "P-3m1", "property": "optical response and colour of a metal", "method": {"name": "r²SCAN+rVV10", "program": "dft", "known_error": "In our tests on 21 metals, its reflectance near 633 nm missed the measured one by 4 percentage points in the median, but by 19 to 28 in copper, TiN and AuAl₂, and in an earlier test by 38 in VN."}, "notes": ["The spectrum is that of independent particles, without local fields or spin–orbit coupling. The free electrons' damping isn't calculated, but taken as 0.1 eV. The transitions between bands are smeared by 0.1 eV, and their lifetimes, which would smooth peaks and dips, are left out.", "A reflectance is a flat surface's at normal incidence, and the colour is that of its mirror reflection in daylight. They and ε are means over polarisations. The film is free-standing and has that mean ε, and the sunlight is AM1.5G. The sphere is far smaller than the wavelength, and a value for a range is a mean over photon energy. The dip is the lowest clear local minimum from 390 to 750 nm, and its place is only rough.", "These are the figures of the magnetic order that is given, and can change much with that order. The plasma energy and colour can be far off if the moments are false. Correlation, which makes the electrons of a narrow f band heavier, is left out, so the real plasma energies are probably lower. Local fields would change ε most for light polarised perpendicular to its layers. r²SCAN+rVV10 misplaces the f levels of Cm, so the transitions from or to them are unreliable.", "The remaining notes are on the crystal's structure and ground state.", "Nearly all the compounds of Cm from which the hull is built are copies of like elements' compounds, so a missing competing phase is likelier than usual.", "Without a U, r²SCAN+rVV10 can turn an insulating oxide or halide with moments into a metal."], "caution": "Some of these results are doubtful; see the notes after them.", "values": {"unscreened_plasma_energy_of_free_electrons_eV": null, "polarisation_of_plasmon_and_onset": "none, as they are those of the mean ε", "lowest_plasmon_eV": null, "interband_onset_eV": null, "reflectance_percent": {"450 nm": 21, "550 nm": 25, "633 nm": 21, "650 nm": 22}, "permittivity_at_633_nm": {"ε1": 5.8, "ε2": 3.3}, "dip_in_reflectance": {"wavelength_nm": 460, "reflectance_percent": 20}, "interband_ε2": {"0.5 eV": 8.0, "0.75 eV": 4.8, "1 eV": 6.0, "1.25 eV": 7.2, "1.5 eV": 5.3, "2 eV": 3.2, "3 eV": 4.2, "5 eV": 6.8}, "colour_CIELAB": {"L*": 56, "a*": -6, "b*": 4, "C*": 7}, "sunlight_absorbed_by_an_opaque_piece_percent": 72, "daylight_through_a_10_nm_film_percent": 60, "width_of_hyperbolic_range_eV": 0.0, "absorption_of_a_small_sphere_in_water_um2_per_um3": {"400 to 700 nm": 11, "700 to 1350 nm": 7.4}, "mean_interband_ε2_from_800_to_2500_nm": 6.0}, "structure": {"cell": {"a": 4.259, "c": 10.719}, "sites": [["Cm", "2d", "1/3", "2/3", 0.1488], ["Si", "1a", 0, 0, 0], ["I", "2d", "1/3", "2/3", 0.6608]], "relaxed_in": "r²SCAN+rVV10", "starting_structure": "a guess, made by putting other elements into another crystal's structure, with its cell estimated from like compounds, by learned potentials and a fit to DFT's volumes"}, "ground_state": {"method": "r²SCAN+rVV10", "program": "dft", "energy_above_hull_meV_per_atom": 0, "magnetic_order": "ferromagnetic", "kind_of_order_is_decided_in_this_method": false}, "notes_on_the_results": {"notes": ["In this method it is a semimetal, whose few free carriers depend on how the Fermi level is smeared. Their plasma energy comes out about 1.4 eV (1.7 across c and 0.3 along c), which is too rough to count as a value, and the plasmon gets none either.", "Up to 8 eV, the mean ε₂ of the transitions between bands has local peaks of 7.6 at 1.2 eV, 5.6 at 2.4 eV, 9.2 at 5.4 eV and 7.4 at 6.8 eV. It is already over 1 at 0.3 eV, the lowest energy that is looked at, so no onset is given.", "At 633 nm, by axis, ε is 3.3 + 3.3i across c and 11 + 3.3i along c. Depending on the polarisation, it reflects 17% across c and 30% along c, a contrast of 13 points.", "Between 0.5 and 5 eV, a small sphere of it in water absorbs with its most prominent peak at 2.60 eV, where its cross-section for each volume is 15 μm² per μm³ and ε is 4.7 + 7.3i for the polarisation that absorbs most. By 5 eV that cross-section has risen further, to 30. The sphere's plasmon needs ε₁ near −3.5 and a small ε₂.", "From 0.3 eV, the lowest energy that is looked at, to 0.60 eV, ε₁ is negative for one polarisation and positive for another, and that is the widest of several such stretches. But to count as hyperbolic it has to be larger in size than ε₂ in both, and no such range is 0.05 eV wide. Within that stretch it comes nearest at 0.30 eV, where ε is −13 + 29i across c and 8.3 + 0.27i along c.", "The remaining notes are on the crystal's structure and ground state.", "The magnetic order is undecided, since the lowest states are too close to rank with confidence.", "r²SCAN+rVV10 can choose the wrong magnetic order in a metal."]}, "run_times": {"this_property": ["r²SCAN+rVV10 single point with independent-particle optics (5 atoms, 576 k-points, 70 empty bands, k·p interpolation between the k-points, spin-polarised): 23 min on 16 vCPUs (Intel Xeon)."]}}